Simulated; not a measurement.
{"property": "migration barrier of a dopant or an impurity", "host": "Al2O3", "host_structure": "corundum", "guest": "Hf", "defect": "interstitial Hf", "charge": 2, "unpaired_electrons": 0, "choice_of_charge": "A rough first look in r²SCAN tried the charges +4, +3 and +2. This one was taken as the lowest of those over part of the gap. It needn't be the stable one at a given Fermi level.", "definition": "The highest point of the lowest path that was found on which the guest can travel without end in at least one direction, counted from the defect's lowest form (a form is a relaxed local minimum), at a fixed charge and spin. As for diffusion in equilibrium, the path needn't pass through that form, though a guest that starts there has to get out of it first. The guest may take a host atom's site while that atom stays beside it (within 3.3 Å for the lowest form, unless the path has a lower one, and about 4.7 Å on the way, or 0.3 Å more in the larger cell). It leaves out the energy to form the defect, and any trapping at others.", "method": "Plane-wave PAW DFT in our DFT code, on the host's r²SCAN lattice, with the supercell fixed and all atoms free. Forms were relaxed from many starts and joined by climbing-image elastic bands, in r²SCAN at 420 eV, in 80 sites with one mean-value k-point. The search then went on from its low forms and hops in 270 sites with the Γ point. In all it took 136 relaxations and 121 bands in r²SCAN. r²SCAN's barrier is from single points on the deciding structures, at 520 eV with one mean-value k-point. HSE06's adds to each of those the change from r²SCAN to HSE06 in the 80-site cell, where both relaxed the forms and the bands. HSE06 had no search of its own. The barrier has no spin polarisation. Single points at 420 eV, with the searches' k-points, then tested the lowest form and the highest saddle against r²SCAN's triplet and, if that lay under 2.5 eV above, against a start with opposite spins. Warnings about magnetism can come from those. A charged cell has a uniform background, and no correction, which would nearly cancel in a barrier. There is no zero-point, thermal, spin–orbit or added dispersion term.", "known_errors": "Against measured barriers of interstitials, r²SCAN missed 13 in covalent semiconductors, mostly silicon, by 0.11 eV on average (at worst 0.75 too low); 5 of H, Li and He in TiO₂, SnO₂ and In₂O₃ by 0.42 eV on average (at worst 1.15 too low); and 10 loosely measured ones, most in nitrides, by 0.43 eV on average (at worst 1.15 too low). HSE06 did about as well. None was of a halogen or in HfO₂, ZrO₂ or Al₂O₃, and a measured barrier can include trapping or be along a harder direction. The search can miss a lower form or path. A second one, with other random starts and twice the effort, moved 3 of 97 barriers by over 0.1 eV. VASP, on the same structures, came within 0.02 eV of 18 r²SCAN barriers of closed-shell defects in hosts with a gap, on average, and 0.11 at worst.", "migration_barrier_eV": {"r2SCAN": 2.94, "HSE06": 2.86}, "r2SCAN_barrier_is_for_travel": "along [0 0 1]", "directions": {"about": "These are r²SCAN's as relaxed, and those by extent count from form A. Directions and planes are in the conventional cell, and stand for their equivalents, which together may span more dimensions than one path does. All but the lowest had a lighter search, and so are upper bounds.", "r2SCAN_barriers_by_extent_of_travel_eV": {"along [0 0 1]": 2.94, "in all three dimensions": 3.53}}, "path": {"about": "Structures and energies here are r²SCAN's as relaxed, before the final single points, and energies count from form A. A letter stands for all of a form's copies by symmetry, and a hop may be taken either way. Up to five of the lowest forms are listed, with those on the path. Other atoms than those named may lie well off their sites.", "forms": {"A": {"r2SCAN_energy_eV": 0.0, "is": "Hf 0.8 Å from a site of Al, with a displaced Al atom 2.5 Å from it. Nearest to the guest are 3 O at 1.95 Å and 3 O at 2.37 Å."}, "B": {"r2SCAN_energy_eV": 0.55, "is": "Hf between the sites. Nearest to the guest are 6 O at 2.06 to 2.15 Å and 2 Al at 2.34 to 2.43 Å."}, "C": {"r2SCAN_energy_eV": 0.58, "is": "Hf between the sites. Nearest to the guest are 6 O at 2.10 to 2.11 Å and 2 Al at 2.36 Å."}, "D": {"r2SCAN_energy_eV": 0.85, "is": "Hf on a site of Al, with a displaced Al atom 2.6 Å from it. Nearest to the guest are 6 O at 1.99 to 2.22 Å."}, "E": {"r2SCAN_energy_eV": 0.92, "is": "Hf 0.4 Å from a site of Al, with a displaced Al atom 3.0 Å from it. Nearest to the guest are 6 O at 2.00 to 2.28 Å."}, "F": {"r2SCAN_energy_eV": 0.96, "is": "Hf on a site of Al, with a displaced Al atom 2.7 Å from it. Nearest to the guest are 6 O at 1.99 to 2.19 Å."}, "G": {"r2SCAN_energy_eV": 2.47, "is": "Hf 0.8 Å from a site of Al, with a displaced Al atom 2.6 Å from it. Nearest to the guest are 3 O at 1.93 to 2.04 Å."}}, "hops": [{"hop": 1, "between": ["A", "F"], "largest_moves": "Al by 2.5 Å, Al by 1.8 Å and Hf by 0.9 Å", "r2SCAN_energies_along_it_eV": [0.0, 0.79, 1.52, 2.39, 2.94, 2.66, 2.51, 2.46, 2.04, 1.48, 0.96], "is_the_highest": true, "its_moments_or_occupations_change_on_the_way": true}, {"hop": 2, "between": ["F", "G"], "largest_moves": "Hf by 0.7 Å, Al by 0.6 Å and O by 0.6 Å", "r2SCAN_energies_along_it_eV": [0.96, 1.39, 1.8, 2.57, 2.47]}, {"hop": 3, "between": ["B", "G"], "largest_moves": "Al by 2.3 Å and Hf by 0.9 Å", "r2SCAN_energies_along_it_eV": [0.55, 0.96, 1.97, 2.27, 2.61, 2.52, 2.47]}, {"hop": 4, "between": ["A", "A"], "largest_moves": "Al by 1.2 Å, Al by 1.2 Å and Hf by 1.1 Å", "r2SCAN_energies_along_it_eV": [0.0, 0.45, 0.87, 0.45, 0.0]}], "a_sequence_of_hops_that_repeats": [1, 2, 3, 3, 2, 1, 4], "at_the_highest_saddle": "Nearest to the guest are 6 O at 2.04 to 2.15 Å and 1 Al at 2.45 Å."}, "r2SCAN_as_relaxed_by_sites_in_the_supercell_eV": {"80": 2.86, "270": 2.94, "80, for the larger cell's form and saddle": 2.87}, "structures": {"about": "The cells are the host's r²SCAN ones. The atoms are those within 4.5 Å of the guest, in Å from it, as r²SCAN relaxed them. The saddle needn't lie beside the lowest form.", "space_group": "R-3c (167)", "conventional_cell_ang": [[4.759, 0.0, 0.0], [-2.379, 4.121, 0.0], [0.0, 0.0, 12.995]], "supercell_ang": [[-7.138, -12.364, 0.0], [-7.138, 12.364, 0.0], [0.0, -8.242, -12.995]], "lowest_form": ["Hf 0.00 0.00 0.00", "O -0.95 1.63 -0.50", "O 1.88 0.00 -0.50", "O -0.94 -1.63 -0.50", "O 0.91 -1.41 1.68", "O 0.76 1.49 1.68", "O -1.68 -0.08 1.68", "Al 0.00 0.00 -2.48", "Al 0.00 0.00 2.52", "Al 2.54 -1.43 0.29", "Al -0.03 2.92 0.29", "Al -2.51 -1.48 0.29", "Al -0.03 -2.83 -1.44", "Al 2.46 1.40 -1.44", "Al -2.44 1.44 -1.44", "O 1.64 -2.84 -0.56", "O 1.63 2.84 -0.56", "O -3.28 -0.01 -0.56", "O 0.97 1.44 -2.84", "O 0.76 -1.56 -2.84", "O -1.74 0.12 -2.84", "O 3.17 -0.15 1.69", "O -1.46 2.82 1.68", "O -1.71 -2.67 1.69", "Al 2.47 1.40 2.43", "Al -0.03 -2.84 2.43", "Al -2.45 1.44 2.43", "O 1.51 0.06 3.71", "O -0.81 1.28 3.71", "O -0.71 -1.34 3.71", "Al 2.43 -1.44 2.95", "Al 0.03 2.83 2.95", "Al -2.47 -1.38 2.95", "O 3.14 0.12 -2.77", "O -1.47 -2.78 -2.77", "O -1.68 2.66 -2.77", "O 4.10 1.28 -0.57", "O -0.95 -4.19 -0.57", "O -3.16 2.92 -0.57", "O 4.13 -1.29 -0.55", "O -0.95 4.22 -0.55", "O -3.18 -2.93 -0.55", "O 3.12 -2.66 1.61", "O 0.74 4.03 1.61", "O -3.87 -1.37 1.61"], "highest_saddle": ["Hf 0.00 0.00 0.00", "O 0.98 1.59 -0.83", "O 0.92 -1.66 -0.78", "O -0.73 -1.31 1.42", "O -1.97 0.39 -0.69", "O 1.56 0.10 1.43", "O -0.79 1.38 1.45", "Al -0.98 -0.03 -2.25", "Al 0.03 0.08 2.77", "Al 0.05 -2.81 0.55", "Al 2.45 1.49 0.53", "Al -2.45 1.52 0.67", "O -1.43 -2.73 -0.78", "O 3.09 0.19 -0.82", "Al 2.48 -1.34 -1.69", "O -1.67 2.79 -0.81", "Al 0.00 2.91 -1.66", "Al -2.58 -1.56 -1.47", "O -0.77 1.54 -2.98", "O 1.68 -0.03 -3.04", "Al 0.11 -2.74 -2.15", "Al -2.40 -1.32 2.25", "Al 2.43 -1.32 2.23", "Al 2.41 1.47 -2.16", "O 1.68 -2.81 1.39", "O -3.33 0.09 1.40", "Al 0.01 2.85 2.22", "O 1.66 2.94 1.36", "O -0.69 -1.37 -3.33", "Al -2.63 1.67 -1.98", "O 0.95 -1.31 3.54", "O -1.64 -0.05 3.54", "O 0.75 1.57 3.54", "O -2.90 -0.04 -2.89", "O 0.75 -4.02 -0.80", "Al 0.28 0.03 -4.21", "O 3.14 2.73 -0.81", "O 1.72 -2.58 -3.02", "O -3.99 1.57 -0.77", "O 1.45 2.82 -3.01", "O -3.11 -2.79 1.35", "O 3.36 -2.70 -0.83", "O -0.92 -4.10 1.38", "O -4.13 -1.40 -0.75", "O 4.05 -1.19 1.35", "O 0.74 4.34 -0.82", "O 4.06 1.34 1.36"]}, "warnings_in_any_run_including_those_set_aside": {"cutoff_below_recommended": "The cutoff of 420 eV is below the recommended 500 eV.", "changed_orbitals": "An atom's p, d or f electrons moved to other orbitals or atoms between two SCF runs.", "neb_electronic_states": "The barrier may be based on energies from two different electronic states.", "neb_end_point": "The last end point is at least 1.847 eV higher than another geometry on the same side of the energy maximum, so the barrier from this end point is underestimated.", "lost_moment": "An atom or the cell lost its initial magnetic moment."}, "run_times": ["a first look at one charge, with several r²SCAN relaxations side by side, in our DFT code (81 atoms): 228 s on 16 vCPUs (AMD EPYC).", "a stretch of the search, which is many r²SCAN relaxations and elastic bands, in our DFT code, 4 runs (81 to 271 atoms): 1,495 to 7,098 s each on 16 vCPUs (AMD EPYC).", "r²SCAN single point, in our DFT code, 2 runs (81 atoms): 18 s each on 16 vCPUs (AMD EPYC).", "r²SCAN single point, at the higher cutoff and on the finer mesh, in our DFT code, 3 runs (271 atoms): 40 to 47 s each on 16 vCPUs (AMD EPYC).", "relaxations in r²SCAN and then in HSE06, in our DFT code (81 atoms): 52 s on 16 vCPUs (AMD EPYC).", "elastic bands in r²SCAN and then in HSE06, with their ends' relaxations, in our DFT code, 2 runs (81 atoms): 381 to 389 s each on 16 vCPUs (AMD EPYC).", "HSE06 single point, in our DFT code (81 atoms): 31 s on 16 vCPUs (AMD EPYC).", "r²SCAN single points that test a closed shell against spin-polarised states, in our DFT code (271 atoms): 242 s on 16 vCPUs (AMD EPYC).", "r²SCAN and HSE06 single points that test a closed shell against spin-polarised states, in our DFT code, 2 runs (81 atoms): 172 to 202 s each on 16 vCPUs (AMD EPYC)."]}